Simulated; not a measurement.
{"formula": "LaCu2In4", "space_group": "Pnma", "property": "electric field gradients and quadrupole couplings", "method": {"name": "r²SCAN", "program": "dft", "known_error": "In our tests on 74 crystals, 83 quadrupole couplings of various elements lay typically 10% from the measured ones, and within 25% four times in five, though small ones can be far off."}, "notes": ["Spin–orbit coupling is left out, which can move the gradients at and beside In. In our tests it moved some heavy elements' by next to nothing, and Bi's in Bi₂Se₃ by over half."], "caution": "Some of these results are doubtful; see the notes after them.", "structure": {"cell": {"a": 18.249, "b": 4.64, "c": 7.145}, "sites": [["La", "4c", 0.1367, 0.25, 0.0111], ["Cu", "4c", 0.2191, 0.25, 0.5268], ["Cu", "4c", 0.462, 0.25, 0.7388], ["In", "4c", 0.073, 0.25, 0.5033], ["In", "4c", 0.3044, 0.25, 0.2228], ["In", "4c", 0.3163, 0.25, 0.8173], ["In", "4c", 0.4674, 0.25, 0.3282]], "relaxed_in": "r²SCAN", "starting_structure": "a calculated one from the Alexandria database"}, "values": {"sites": null}, "ground_state": {"method": "r²SCAN", "program": "dft", "energy_above_hull_meV_per_atom": 31, "magnetic_order": "none"}, "notes_on_the_results": {"notes": ["The gradients are for atoms at rest. Vzz is the tensor's principal value of largest size, in 10²¹ V/m², and η its asymmetry. C_Q is the size of eQVzz/h, for ⁶³Cu, which has spin 3/2 and Q = −220 mb (Stone, IAEA, INDC(NDS)-0833, 2021). A site's number counts its element's sites in the structure's order. None is given as a value, since a gradient at Cu didn't settle.", "The gradient at Cu1 didn't settle, since its Vzz of about −0.53 changes by 0.16 on a coarser mesh of k-points.", "At Cu2, Vzz = −1.85 along a and η = 0.94, so ⁶³Cu has C_Q = 9.83 MHz and its NQR line at 5.60 MHz.", "By Löwdin's projections, Cu2's d orbitals hold 9.74 electrons, and dxy + dx²−y² − (dxz + dyz)/2 − dz² is +0.01, with z along the axis of Vzz. These counts move charge from anions to cations, so they compare only between sites with like neighbours, and to about 0.03 electron. A positive imbalance makes Vzz more positive, but uneven p orbitals, which aren't counted, often outweigh it.", "Vzz at other sites: La −4.58 (with η = 0.91, so of unsure sign), In1 +11.0, In2 −7.61, In3 −8.13, In4 +11.4.", "At another element's site that isn't called unsure, a coarser mesh of k-points may change the gradient by up to a quarter, or by 0.04 × 10²¹ V/m² where it is small."]}, "run_times": {"this_property": ["r²SCAN single point with electric field gradients, 2 runs (28 atoms): 30 s (100 k-points) and 62 s (160 k-points) on 16 vCPUs (Intel Xeon).", "r²SCAN single point (28 atoms, 140 k-points): 36 s on 16 vCPUs (AMD EPYC).", "Together these used 34 vCPU-minutes."]}}